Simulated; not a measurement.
{"formula": "Bi12TiO20", "space_group": "I23", "property": "relaxed structure and ground state", "method": {"name": "PBEsol", "program": "VASP 6.6.1", "in_general": "The crystal is relaxed with density functional theory in VASP, a plane-wave PAW code, using PBEsol, a GGA functional, with spin. DFT starts from a learned potential's guess (PET-MAD or PET-OMat) where that lies near the starting structure, and from the starting structure too where the guess goes far. A few collinear magnetic orders are tried wherever a moment survives, and the relaxation keeps the starting symmetry unless such an order lowers it. All this is at 0 K, for perfectly ordered crystals, without zero-point energy, spin–orbit coupling, a Hubbard U or long-range dispersion forces. VASP gives the energies, forces and stresses, and our own optimiser moves the atoms and the cell, with the stress corrected for the finite cutoff.", "caveats": ["Spin–orbit coupling, which is left out, may narrow this gap. In our tests on 266 insulators with bismuth, pooled over methods from PBE and r²SCAN to hybrids and G₀W₀, it took 0.45 eV off the gap in the median, and up to 1.7."]}, "structure": {"cell": {"a": 10.144}, "sites": [["Bi", "24f", 0.0143, 0.1762, 0.3193], ["Ti", "2a", 0, 0, 0], ["O", "8c", 0.1942, 0.1942, 0.1942], ["O", "8c", 0.3962, 0.3962, 0.3962], ["O", "24f", 0.0109, 0.368, 0.7525]], "relaxed_in": "PBEsol", "starting_structure": "a calculated one from the Materials Project", "before_relaxation": {"space_group": "I23", "cell": {"a": 10.18}, "sites": [["Bi", "24f", 0.0148, 0.1766, 0.3195], ["Ti", "2a", 0, 0, 0], ["O", "8c", 0.1941, 0.1941, 0.1941], ["O", "8c", 0.3961, 0.3961, 0.3961], ["O", "24f", 0.0114, 0.3679, 0.7515]]}}, "values": {"volume_Å3_per_atom": 15.81, "density_g_per_cm3": 9.15, "formation_energy_eV_per_atom": -1.427, "band_gap_eV": 2.26, "least_direct_gap_eV": 2.69, "magnetic_order": "none"}, "notes_on_the_results": {"notes": ["Relaxed Bi₁₂TiO₂₀: space group I23, 33 atoms in the primitive cell, 15.81 Å³ per atom, 9.15 g/cm³", "Neighbours: Bi has 5 O (3 at 2.09 to 2.23 and 2 at 2.56 to 2.60 Å) [1 more O at 3.07 Å]. Ti has 4 O at 1.82 Å [TiO₄ tetrahedron]. O1 has 3 Bi at 2.23 Å. O2 has 1 Ti at 1.82 Å and 3 Bi at 2.60 Å. O3 has 3 Bi (1 at 2.09, 1 at 2.23 and 1 at 2.56 Å, the nearest two 118° apart). The shortest Bi–Bi distance is 3.59 Å and Bi–Ti 3.70 Å.", "Formation energy: −1.427 eV per atom, from rhombohedral Bi (space group R-3m), ω-Ti (space group P6/mmm; PBEsol puts this form 14 meV per atom lower than hcp Ti) and O₂ molecules.", "Magnetism: no moments survive from a start with parallel spins.", "Band gap (PBEsol): 2.26 eV, indirect, from Γ to H. The least direct gap is 2.69 eV, at a point near k = (0.61, 0.07, 0). Spin–orbit coupling, which is left out, may narrow this gap. In our tests on 266 insulators with bismuth, pooled over methods from PBE and r²SCAN to hybrids and G₀W₀, it took 0.45 eV off the gap in the median, and up to 1.7. Here k is in the reciprocal axes of the conventional cell."]}, "run_times": {"this_calculation": ["The learned potential PET-MAD, first guess at the structure, which DFT may not use (33 atoms): 13 s on 4 vCPUs (AMD EPYC).", "VASP, PBEsol single point (33 atoms, 2×2×2 k-mesh, spin-polarised, light settings): 4.2 min on 32 vCPUs (AMD EPYC).", "The learned potential PET-OMat, finite-difference Hessian to precondition DFT's relaxation, 2 runs (33 atoms): 5 to 6 s each on 4 vCPUs (AMD EPYC).", "VASP, PBEsol relaxation, 2 runs (33 atoms): 3.2 min (2×2×2 k-mesh, 4 steps) and 9.2 min (4×4×4 k-mesh, 3 steps) on 32 vCPUs.", "VASP, PBEsol single point with band energies (33 atoms, 3×3×3 k-mesh, bands at 81 k-points): 24 min on 32 vCPUs (AMD EPYC).", "Together these used 22 vCPU-hours."]}}